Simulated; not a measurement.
{"formula": "W4Fe3", "space_group": "P6/mmm", "property": "Bader charges", "method": {"name": "r²SCAN, with Bader's analysis of the density", "program": "our DFT code", "known_error": "In our tests on over 100 crystals, our DFT code's and VASP's mean charges of an element differed by 0.01 e in the median, and by about 0.3 e at most, in perchlorates, where our DFT code's match a calculation with all the electrons."}, "notes": ["A Bader charge is not an oxidation state: in a salt it's usually smaller, and in an alloy it also counts how the atoms share the space.", "Our own script averages the atoms' charges, and gives any maximum of the density on a bond between two like atoms of a non-metal or metalloid to those atoms.", "Electrons between the atoms, as in an electride, count as an atom's unless the density has a maximum there.", "The values leave out spin–orbit coupling.", "The remaining notes are on the crystal's structure and ground state.", "r²SCAN puts the magnetic metals Cr, Fe and Co too low in energy beside many of their compounds, so one that has been made can seem unstable, most of all where that element is among its competing phases.", "r²SCAN can give a metal moments that are too large, or that the real one lacks, and can choose the wrong order."], "caution": "The crystal's structure or ground state is in some doubt; see the notes after the results.", "structure": {"cell": {"a": 4.766, "c": 4.914}, "sites": [["W", "2c", "1/3", "2/3", 0], ["W", "2e", 0, 0, 0.2457], ["Fe", "3g", 0.5, 0, 0.5]], "relaxed_in": "r²SCAN", "starting_structure": "a calculated one from the Alexandria database"}, "values": {"mean_charges_e": {"W": 0.14, "Fe": -0.18}, "mean_basin_volumes_Å3": {"W": 15.7, "Fe": 11.2}}, "ground_state": {"method": "r²SCAN", "program": "our DFT code", "energy_above_hull_meV_per_atom": 162, "magnetic_order": "antiferromagnetic"}, "notes_on_the_results": {"notes": ["The remaining notes are on the crystal's structure and ground state.", "Spin–orbit coupling takes the ground state's density of states at the Fermi level from 0.93 to 0.65 per eV per atom. So large a change may come from a sharp peak, and is then unreliable."]}, "run_times": {"this_property": ["Our DFT code, r²SCAN single point with Bader charges (14 atoms, 605 k-points, spin-polarised): 26 s on 16 vCPUs (AMD EPYC)."]}}